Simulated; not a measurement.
{"formula": "Ba2MgWO6", "space_group": "Fm-3m", "property": "a calculation that gave no result", "of": "the paramagnet's gap, local moments and mass enhancement, from its d electrons' repulsion", "method": {"name": "DFT+DMFT, starting from the crystal as relaxed in r²SCAN", "program": "Quantum ESPRESSO 7.5", "settings": {"double_counting": "following", "bands": "pbesol", "kelvin": 600, "anion_u": true}, "in_general": "Dynamical mean-field theory solves open d shells' density–density repulsion by quantum Monte Carlo, without magnetic order, spin–orbit coupling or correlations between atoms. It starts from DFT, with a fixed U lowering anions' p levels. U is from linear response (±0.5 eV), and J 70% of the atom's. Gaps are mostly within 1 eV of measurement (Fe₂O₃'s is nearly doubled), γ within about threefold. Some Mott insulators stay metallic. This calculation starts from PBEsol's bands. In our tests its gaps on r²SCAN's and PBEsol's bands differed by up to about 0.8 eV, either way. On r²SCAN's its γ was lower in 9 of 10 metals, typically by 15%, and so further below measurement in 8. On r²SCAN's bands over a third of the high-spin oxides of Mn, Fe and Co didn't settle, and so got no values. On PBEsol's, the fluoride MnF₂'s gap is 2 to 4 eV too narrow. Quantum ESPRESSO gives the bands and U. TRIQS gives the orbitals and lattice sums, and w2dynamics the Monte Carlo, which TRIQS repeats. Our own scripts run the loop, fit the self-energy, and derive gaps, masses and γ."}, "notes": ["Its times may leave out other runs that it had begun."], "structure": {"cell": {"a": 8.113}, "sites": [["Ba", "8c", 0.25, 0.25, 0.25], ["Mg", "4a", 0, 0, 0], ["W", "4b", 0.5, 0.5, 0.5], ["O", "24e", 0.262, 0, 0]], "relaxed_in": "r²SCAN", "starting_structure": "a measured one from the Crystallography Open Database"}, "notes_on_the_results": {"notes": ["In PBEsol without spin, the d shell of W has under 0.25 states in the nearest 1.5 eV of the filled bands or of the empty ones. That is this method's cut-off, so it finds no open shell to correlate."]}, "run_times": {"this_calculation": ["Quantum ESPRESSO, PBEsol ground state with its orbital projections (10 atoms): 15 s on 16 vCPUs (AMD EPYC)."]}}